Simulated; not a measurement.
{"formula": "Ce2Zr2O7", "space_group": "Fd-3m", "property": "a calculation that gave no result", "of": {"calculation": "the dielectric response"}, "method": {"name": "the dielectric response, for the crystal as relaxed in r²SCAN+U (U = 1 eV on Ce)", "program": "dft"}, "notes": ["Perturbation theory here doesn't take r²SCAN+U with spin. So this calculation moves atoms for the vibrations and the Born charges, and takes the electronic permittivity from HSE06, or failing that from PBEsol. It also repeats the whole in PBEsol, for comparison.", "The remaining notes are on the crystal's structure and ground state.", "In our tests on UO₂, CeO₂ and CeF₃, the gap in r²SCAN+U was about 1 to 3 eV too narrow (against the measured gaps in Chen and Kaltsoyannis, J. Phys. Chem. C 126, 11426, 2022; Lukens et al., Chemical Science, 2023; and Itoh et al., Journal of Luminescence, 2009).", "r²SCAN+U can choose the wrong magnetic order, or give one to a crystal that really has none."], "caution": "The crystal's structure or ground state is in some doubt; see the notes after the results.", "structure": {"origin_choice": 2, "cell": {"a": 10.756}, "sites": [["Ce", "16c", 0, 0, 0], ["Zr", "16d", 0.5, 0.5, 0.5], ["O", "8a", 0.125, 0.125, 0.125], ["O", "48f", 0.4171, 0.125, 0.125]], "relaxed_in": "r²SCAN+U (U = 1 eV on Ce)", "starting_structure": "a calculated one from the Materials Project"}, "ground_state": {"method": "r²SCAN+U", "program": "dft", "energy_above_hull_meV_per_atom": 0, "magnetic_order": "ferromagnetic", "kind_of_order_is_decided_in_this_method": false}, "notes_on_the_results": {"notes": ["The electrons did not reach self-consistency.", "The remaining notes are on the crystal's structure and ground state.", "The magnetic order is undecided, since the lowest states are too close to rank with confidence.", "An order of the f orbitals shifts atoms by up to 0.01 Å, which is averaged out in the structure that is given."]}, "run_times": {"this_calculation": ["r²SCAN+U single point with Berry-phase polarisation (22 atoms, 4×4×4 k-mesh, spin-polarised): 2.4 min on 4 vCPUs (AMD EPYC).", "r²SCAN+U single point with Berry-phase polarisation, 14 runs (22 atoms, 4×4×4 k-mesh, spin-polarised): 1.8 to 5.8 min each on 16 vCPUs (AMD EPYC), summing to 46 min.", "r²SCAN+U single point with Berry-phase polarisation, with its SCF unconverged, 3 runs (22 atoms, 4×4×4 k-mesh, spin-polarised): 4.9 to 8.8 min each on 16 vCPUs (AMD EPYC), summing to 21 min.", "Together these used 18 vCPU-hours."]}}